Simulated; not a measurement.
{"formula": "Li5NI2", "space_group": "Immm", "property": "band gap", "method": {"name": "HSE06, without phonons or spin–orbit coupling, but for the values that name the coupling", "program": "dft", "known_error": "In our tests on 150 semiconductors to which it gave 1 to 4 eV, HSE06 missed the measured gap by 0.3 eV on average, and was up to about 1 eV too narrow in ionic ones."}, "notes": ["HSE06's band edges were sought on its k-mesh, at points where the ground state's bands lie at or near their edges, and where its own levels pointed to a narrower gap. So a place that symmetry doesn't fix is usually taken from those bands, and is only rough.", "The change that spin–orbit coupling makes to the gap is from HSE06 made self-consistent with it.", "Coordinates of k are in the reciprocal axes of the conventional cell."], "caution": "The crystal's structure or ground state is in some doubt; see the notes after the results.", "values": {"band_gap_eV": 3.49, "gap_type": "indirect", "valence_top_at": "near k = (0.47, 0.02, 0)", "conduction_bottom_at": "Γ", "least_direct_gap_eV": 3.59, "least_direct_gap_at": "zone-boundary point k = (0.5, 0, 0.5)", "band_gap_with_spin_orbit_eV": 3.48, "least_direct_gap_with_spin_orbit_eV": 3.58}, "structure": {"cell": {"a": 4.075, "b": 6.454, "c": 12.388}, "sites": [["Li", "2a", 0, 0, 0], ["Li", "8l", 0, 0.2963, 0.3881], ["N", "2b", 0, 0.5, 0.5], ["I", "4j", 0.5, 0, 0.3297]], "relaxed_in": "r²SCAN", "starting_structure": "a calculated one, made by putting other elements into a structure from the Materials Project or the Crystallography Open Database and relaxing it with the learned potential PET-OMat"}, "ground_state": {"method": "r²SCAN", "program": "dft", "energy_above_hull_meV_per_atom": 0, "band_gap_eV": 2.92, "band_gap_with_spin_orbit_eV": 2.92, "magnetic_order": "none"}, "notes_on_the_results": {"notes": ["The remaining notes are on the crystal's structure and ground state.", "The competing phase LiI in space group P6_3mc has its ions in tetrahedra, and isn't the usual form, which is rock salt."]}, "run_times": {"this_property": ["HSE06 single point with band energies, 2 runs (8 atoms, bands at 2 k-points): 5 s (32 k-points) and 7 s (72 k-points) on 16 vCPUs (AMD EPYC).", "HSE06+SOC single point with band energies (8 atoms, 32 k-points, bands at 2 k-points): 32 s on 16 vCPUs (Intel Xeon).", "Together these used 12 vCPU-minutes."]}}